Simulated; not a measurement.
{"formula": "Hg3BeTe4", "space_group": "I-42m", "property": "effective masses", "method": {"name": "r²SCAN+rVV10 without spin–orbit coupling or phonons, as the bare bands' conductivity masses, averaged over each edge's carriers at 300 K", "program": "The DFT code and BoltzTraP2 26.3.1", "known_error": "In our tests against HSE06 with spin–orbit coupling, r²SCAN's mean masses were 8% off for the electrons of 12 semiconductors and 13% off for the holes of nine, which were mostly too light."}, "notes": ["A carrier's mass is the harmonic mean over directions.", "The distance to the next band is the least at one k-point, among the states within 0.1 eV of the edge.", "A density-of-states mass gives the effective density of states at 300 K, and can lie under the conductivity mass where a band isn't parabolic.", "Spin–orbit coupling on its heavy atoms can change the masses markedly.", "Spin–orbit coupling splits a degenerate valence top, and can make the holes' density-of-states mass lighter.", "The remaining notes are on the crystal's structure and ground state.", "The ground state's two gaps alone don't show whether spin–orbit coupling has inverted the bands.", "With spin–orbit coupling a gap in r²SCAN+rVV10 is usually too narrow, unless the bands are inverted, so it needn't be nearer the real one than the gap without."], "caution": "The crystal's structure or ground state is in some doubt; see the notes after the results.", "values": {"electron_mass_mₑ": 0.053, "electron_masses_by_direction_mₑ": {"in the ab plane": 0.049, "along c": 0.065}, "electron_density_of_states_mass_mₑ": 0.047, "effective_density_of_conduction_states_at_300_K_per_cm3": 2.6e+17, "conduction_bottom_at": "Γ", "distance_to_the_next_conduction_band_eV": 1.16, "hole_mass_mₑ": 0.43, "hole_masses_by_direction_mₑ": {"in the ab plane": 0.43, "along c": 0.42}, "hole_density_of_states_mass_mₑ": 0.84, "effective_density_of_valence_states_at_300_K_per_cm3": 1.9e+19, "valence_top_at": "Γ", "distance_to_the_next_valence_band_eV": 0.0}, "structure": {"cell": {"a": 6.301, "c": 12.516}, "sites": [["Hg", "2a", 0, 0, 0], ["Hg", "4d", 0, 0.5, 0.25], ["Be", "2b", 0, 0, 0.5], ["Te", "8i", 0.2239, 0.2239, 0.386]], "relaxed_in": "r²SCAN+rVV10", "starting_structure": "a calculated one from the Alexandria database"}, "ground_state": {"method": "r²SCAN+rVV10", "program": "dft", "energy_above_hull_meV_per_atom": 14, "magnetic_order": "none"}, "notes_on_the_results": {"notes": ["Two bands meet at the valence top.", "The remaining notes are on the crystal's structure and ground state.", "In r²SCAN+rVV10, a gap as narrow as this crystal's is often half the real one, or less."]}, "run_times": {"this_property": ["r²SCAN+rVV10 single point with band energies (8 atoms, 5×5×5 k-mesh, bands at 27 k-points): 25 s on 4 vCPUs (AMD EPYC).", "r²SCAN+rVV10 single point with band energies, 5 runs (8 atoms, 5×5×5 k-mesh): from 23 s (bands at 251 k-points) to 35 s (bands at 320 k-points) on 16 vCPUs, summing to 2.4 min.", "BoltzTraP2, band interpolation and Boltzmann transport (8 atoms, 4 bands, 588 irreducible k-points): 10 s on 4 vCPUs (AMD EPYC).", "Together these used 40 vCPU-minutes."]}}